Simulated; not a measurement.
{"formula": "Ca4AuIn", "space_group": "C2/c", "property": "Bader charges", "method": {"name": "r²SCAN, with Bader's analysis of the density", "program": "our DFT code", "known_error": "In our tests on over 100 crystals, our DFT code's and VASP's mean charges of an element differed by 0.01 e in the median, and by about 0.3 e at most, in perchlorates, where our DFT code's match a calculation with all the electrons."}, "notes": ["A Bader charge is not an oxidation state: in a salt it's usually smaller, and in an alloy it also counts how the atoms share the space.", "Our own script averages the atoms' charges, and gives any maximum of the density on a bond between two like atoms of a non-metal or metalloid to those atoms.", "Electrons between the atoms, as in an electride, count as an atom's unless the density has a maximum there.", "The values leave out spin–orbit coupling."], "values": {"mean_charges_e": {"Ca": 1.25, "Au": -2.22, "In": -2.78}, "mean_basin_volumes_Å3": {"Ca": 19.5, "Au": 48.9, "In": 70.3}}, "structure": {"cell": {"a": 9.568, "b": 14.289, "c": 6.729, "beta": 120.88}, "sites": [["Ca", "8f", 0.1191, 0.1761, 0.0817], ["Ca", "8f", 0.2066, 0.4386, 0.2872], ["Au", "4e", 0, 0.0037, 0.25], ["In", "4e", 0, 0.6339, 0.25]], "relaxed_in": "r²SCAN", "starting_structure": "a calculated one from the Alexandria database"}, "ground_state": {"method": "r²SCAN", "program": "our DFT code", "energy_above_hull_meV_per_atom": 77, "magnetic_order": "none"}, "run_times": {"this_property": ["Our DFT code, r²SCAN single point with Bader charges (12 atoms, 240 k-points): 33 s on 16 vCPUs (Intel Xeon)."]}}